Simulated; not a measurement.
{"formula": "CoPdAs4", "space_group": "P2/m", "property": "plasma frequency and Fermi velocity", "method": {"name": "r²SCAN", "program": "The DFT code and BoltzTraP2 26.3.1", "known_error": "In our tests on 28 metals, its plasma frequencies missed the measured ones by 13% in the median and were mostly too high, most of all in the magnets Fe and FeSn, at 1.7 and 2.6 times the measured."}, "notes": ["BoltzTraP2 interpolated the bands from 548 irreducible k-points. The sums over the Fermi surface are at 300 K, without spin–orbit coupling. The plasma frequency is Drude's, unscreened. All electrons are taken to have one mean free path λ, which isn't calculated. Correlations that make electrons heavier are left out.", "The remaining notes are on the crystal's structure and ground state.", "r²SCAN puts the magnetic metals Cr, Fe and Co too low in energy beside many of their compounds, so one that has been made can seem unstable, most of all where that element is among its competing phases."], "structure": {"cell": {"a": 4.957, "b": 3.472, "c": 5.942, "beta": 89.97}, "sites": [["Co", "1a", 0, 0, 0], ["Pd", "1h", 0.5, 0.5, 0.5], ["As", "2m", 0.1779, 0, 0.6422], ["As", "2n", 0.2939, 0.5, 0.1157]], "relaxed_in": "r²SCAN", "starting_structure": "a calculated one, made by putting other elements into a structure from the Materials Project or the Crystallography Open Database and relaxing it with the learned potential PET-OMat"}, "values": {"plasma_frequency_eV": 3.27, "rms_fermi_velocity_1e5_m_per_s": 5.73, "resistivity_times_mean_free_path_1e-16_ohm_m2": 27.3, "lowest_plasma_frequency_eV": 2.3, "highest_plasma_frequency_eV": 4.29, "resistivity_times_mean_free_path_along_best_axis_1e-16_ohm_m2": 16.7, "resistivity_times_mean_free_path_along_worst_axis_1e-16_ohm_m2": 50.9}, "ground_state": {"method": "r²SCAN", "program": "dft", "energy_above_hull_meV_per_atom": 17, "magnetic_order": "none"}, "notes_on_the_results": {"notes": ["The plasma frequency is 4.29 eV along b, 2.88 at 13° from the normal to the bc plane and 2.30 at 13° from c, with a root mean square of 3.27. On their own k-mesh, these sums have 0.21 states per eV and atom at the Fermi level.", "The resistivity times λ is 16.7 × 10⁻¹⁶ Ω m² along b, 32.9 at 9° from the normal to the bc plane and 50.9 at 9° from c, with a harmonic mean of 27.3."]}, "run_times": {"this_property": ["r²SCAN single point with band energies (6 atoms, 420 k-points, bands at 198 k-points): 15 s on 4 vCPUs (AMD EPYC).", "r²SCAN single point with band energies, 2 runs (6 atoms, 420 k-points): 9 s (bands at 548 k-points) and 11 s (bands at 320 k-points) on 16 vCPUs (AMD EPYC).", "BoltzTraP2, band interpolation and Boltzmann transport, 2 runs (6 atoms, 6 bands): 5 s (198 irreducible k-points) and 5 s (548 irreducible k-points) on 4 vCPUs (Intel Xeon).", "Together these used 7.0 vCPU-minutes."]}}